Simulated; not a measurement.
{"formula": "Ca2Ta2O7", "space_group": "Fd-3m", "property": "barrier to an ion's migration", "of": {"ion": "Ca", "charge": 2, "mechanism": "interstitial", "path": "the easiest"}, "method": {"name": "HSE06 in a supercell, on paths from nudged elastic bands in the learned potential PET-OMat", "program": "The DFT code, with UPET 0.3.1 and ASE 3.30 for the paths", "known_error": "In our tests on 21 barriers of charged defects in insulators, nearly all of them vacancies, HSE06 missed the measured one by 0.16 eV on average and was too low in 17, where r²SCAN missed by 0.13 eV."}, "notes": ["The barrier is the least energy, above the lowest form of one isolated interstitial, at which the hops that were found join into an endless path. The energy to make the interstitial, its binding to other defects, and zero-point motion are left out.", "The potential's own figures and the hops' lengths come from structures that the learned potential PET-OMat relaxed and DFT didn't. The potential was trained on PBE, and has no notion of charge.", "HSE06 samples the supercell's whole zone with one special k-point.", "Within one search, any second potential only recalculates the energies, with no atom moved, and its figures aren't given here.", "The search follows a limited number of forms and hops, and can miss a lower path.", "Fixed settings of the search for hops, unless a run says otherwise: BFGS relaxes the defect's forms to 0.015 eV/Å or for 150 steps, whichever comes first. Each hop is first relaxed halfway along, in up to 5 of the roomiest ways past the atoms in between. Only hops that may bear on a barrier, and a few more, get a band, by one of those ways. Another way gets one only if its middle lies below that band's top, so a lower way can be missed. A band starts with 5 to 9 images between its ends, and has springs of 1 eV/Å² and the improved tangent. FIRE moves it to 0.3 eV/Å or for 25 steps, and then, with its top image climbing and looser limits for the others, to 0.04 eV/Å or for 80 steps. A band that passes a resting place is split there. A top image that hasn't settled is then moved on its own, by BFGS. A hop is given up if its ends relax to other places, if over 0.12 eV/Å is left on its top image, or if an atom jumps over 2.2 Å between images. In a larger cell BFGS relaxes each form and saddle to 0.01 eV/Å or for 110 steps, with a saddle kept from moving along its band. Any band still running 120 minutes into the search is stopped, and so is any relaxation at 180 minutes.", "Fixed settings of DFT's correction of a hop: it takes up to 10 quasi-Newton steps, which start from the potential's force constants and move no atom over 0.2 Å. They end once the next is predicted to change the energy by under 0.02 eV, or 0.06 after the last that is allowed, and that change is added. A saddle whose first forces reach 0.15 eV/Å (rms) is also tested by a step off it, if any step is left. HSE06 takes its own such steps after the semilocal functional's, from that one's geometry and force constants wherever it has settled the cell.", "The values leave out spin–orbit coupling.", "The remaining notes are on the crystal's structure and ground state.", "A real form can lie above another if it is made at high pressure or temperature. DFT can also misrank two forms, as r²SCAN puts rutile above anatase, and hcp Co above bcc.", "The gap in r²SCAN is typically 20 to 30% too narrow, by our tests."], "caution": "Some of these results are doubtful; see the notes after them.", "values": {"barrier_eV": 1.13, "path_crosses_the_crystal": "in the (111) plane", "hops_calculated_in_DFT": [{"between": "two like interstitial sites", "atoms_move_by_Å": [2.43, 2.43], "saddle_above_the_lowest_form_eV": 1.13}], "neighbours_of_the_ion_that_moves_farthest": {"at_the_limiting_saddle": "4 O at 2.05 to 2.28 Å, 2 more O at 2.75 Å and 2 Ta at 3.05 Å", "nearest_other_atom_there": "Ca at 3.04 Å", "nearest_O_there_had_they_not_moved": "1.80 to 2.33 Å", "nearest_O_when_it_is_on_its_lattice_site": "2 at 2.26 Å"}, "by_the_learned_potential_alone": {"barrier_without_size_correction_eV": 1.2, "energies_along_the_limiting_hop_without_size_correction_eV": [0.0, 0.24, 0.82, 1.2, 0.83, 0.24, 0.01], "limiting_hop_bows_by_Å": 0.0}}, "structure": {"origin_choice": 2, "cell": {"a": 10.432}, "sites": [["Ca", "16c", 0, 0, 0], ["Ta", "16d", 0.5, 0.5, 0.5], ["O", "8a", 0.125, 0.125, 0.125], ["O", "48f", 0.4326, 0.125, 0.125]], "relaxed_in": "r²SCAN", "starting_structure": "a measured one from the Crystallography Open Database"}, "ground_state": {"method": "r²SCAN", "program": "dft", "energy_above_hull_meV_per_atom": 15, "magnetic_order": "none"}, "notes_on_the_results": {"notes": ["The supercell has 88 atoms and repeats every 10.4 Å, with the crystal's lattice held. The interstitial is made by adding Ca²⁺, against a uniform background charge, so no polaron goes with it. The lattice is r²SCAN's, and HSE06's own could give another barrier. PET-MAD was tried first, but didn't reach the saddle of a hop that might decide the barrier. The potential has no notion of charge, so its own energies may be those of another charge.", "As the potential relaxes it in this supercell, without DFT, the interstitial is at (0.02, 0.23, 0.02), with 6 O at 2.10 to 2.44 Å, 1 more O at 2.45 Å and 3 Ta at 2.99 Å.", "The barrier isn't corrected for the strain between the defect and its periodic copies, which is often worth 0.1 eV. The potential's correction, from a cell of 176 atoms (14.8 Å), wasn't applied, since its energies shift there against each other by up to 0.22 eV, which is more than strain would explain, so the cell's size may matter more than usual. By a sum over point charges, the charge's interaction with its copies makes the barrier too high by about 0.6 eV divided by the static permittivity, which wasn't calculated.", "For comparison, r²SCAN by the DFT code puts the limiting saddle 1.21 eV above the same form of the interstitial, in the same supercell, where HSE06 has 1.13.", "On the interstitial as r²SCAN had relaxed it, HSE06 found forces of 0.08 eV/Å (rms), and took 1 step, which moved atoms by up to 0.01 Å. On the saddle as r²SCAN had relaxed it, HSE06 found forces of 0.09 eV/Å (rms), and took 1 step, which moved atoms by up to 0.08 Å.", "Of 7 candidate hops, the potential has a finished band for 4. With no correction for the cell's size, it has the limiting hop's top at 1.20 eV. The lowest hops that this calculation left to the potential are one of 3.70 Å, with its top at 1.84 eV; one in which 2 atoms move together, by 2.43 and 2.43 Å, at 2.27 eV. Those with no finished band include one in which 2 atoms move, by 2.43 and 2.43 Å, whose roughly relaxed middle lies at 1.79 eV.", "The remaining notes are on the crystal's structure and ground state.", "The crystal lies 15 meV per atom above another structure of this formula, one built by analogy with a form of Ca₂Nb₂O₇, in space group P2_1."]}, "run_times": {"this_property": ["HSE06 single point, 5 runs: from 12 s (22 atoms, 16 k-points) to 73 s (89 atoms, 1 k-point, charged cell) on 16 vCPUs (AMD EPYC), summing to 4.2 min.", "r²SCAN single point, 5 runs: from 5 s (22 atoms, 16 k-points) to 33 s (89 atoms, 1 k-point, charged cell) on 4 vCPUs (AMD EPYC), summing to 2.2 min.", "The learned potential PET-MAD, relaxations and nudged elastic bands for an interstitial's hops, then single points of the smaller cell in PET-OMat (89 atoms, at least 3 paths, minima and saddles relaxed again with 177 atoms): 19 min on 16 vCPUs (AMD EPYC).", "The learned potential PET-OMat, relaxations and nudged elastic bands for an interstitial's hops, then single points of the smaller cell in PET-MAD (89 atoms, at least 4 paths, minima and saddles relaxed again with 177 atoms): 12 min on 16 vCPUs (AMD EPYC).", "The learned potential PET-OMat, finite-difference Hessian to precondition DFT's steps, 2 runs (89 atoms): 69 to 75 s each on 4 vCPUs (AMD EPYC).", "Together these used 9.6 vCPU-hours."]}}